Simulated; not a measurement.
{"formula": "SrMgGe2", "space_group": "Pnma", "property": "orbital make-up of the electronic states", "method": {"name": "r²SCAN, with Löwdin's projections of the states", "program": "our DFT code", "known_error": "In our tests on 61 crystals, our DFT code and VASP agreed within 0.05 eV on a centre and 1 point on a share nine times in ten, but another choice of orbitals often changes a share by 10 to 60% of itself, and typically moves a centre by 0.1 eV, or by 0.3 for an early metal's d and 0.7 for a metal's p."}, "notes": ["Our DFT code projects the states on free atoms' orbitals, made orthogonal by Löwdin's method, and our own script averages over energy, so counts and shares are approximate.", "A shell's centre is the mean energy of the middle 80% of its filled states, over all its element's atoms, and its marks are the means around their 10% and 90% points. Its count includes its share of the bonds, so a formally empty shell has one too.", "Energies are from the Fermi level, and states are counted down to −17 eV. A shell may have gaps between its marks, so its centre is a mean and needn't be a level. Weight in a distant band can pull a mark far out, and the centre too.", "Densities of states are of both spins, and are converged to about 5%, except beside narrow peaks and in dips. Those at the Fermi level are averaged over about 0.1 eV, so beside a steep edge they take in its tail.", "The rest of the states lies in shells that aren't named, such as most elements' outer s, or in no orbital, as between the atoms. Most metals' empty p shells aren't projected on, so their neighbours' counts and shares take in part of that weight.", "The empty d shell of Sr is projected on for the shares, and not for the counts.", "The d shell of Sr is wide enough to take in part of the neighbours' states, so its weight at the Fermi level can be too high."], "structure": {"cell": {"a": 8.241, "b": 4.109, "c": 11.334}, "sites": [["Sr", "4c", 0.1254, 0.25, 0.1306], ["Mg", "4c", 0.0078, 0.25, 0.6198], ["Ge", "4c", 0.1745, 0.25, 0.8252], ["Ge", "4c", 0.2126, 0.25, 0.432]], "relaxed_in": "r²SCAN", "starting_structure": "a calculated one from the Alexandria database"}, "values": {"filled_shells": {"Ge 4s": {"electrons_per_atom": 1.6, "centre_eV": -9.08, "lower_mark_eV": -11.3, "upper_mark_eV": -4.7}, "Ge 4p": {"electrons_per_atom": 3.6, "centre_eV": -3.13, "lower_mark_eV": -6.8, "upper_mark_eV": -1.1}}, "states_at_the_fermi_level_per_eV_per_atom": 0.26, "mean_states_per_eV_per_atom_in_ranges_from_the_fermi_level": {"−1.5 to 0 eV": 0.25, "−0.3 to 0 eV": 0.2, "0 to 0.3 eV": 0.38, "0 to 1.5 eV": 0.45}, "shares_at_the_fermi_level_percent": {"Ge 4p": 43, "Sr 4d": 30, "Ge 4s": 13, "the rest": 15}, "states_at_the_fermi_level_per_eV_per_atom_of_its_element": {"Sr 4d": 0.31, "Ge 4s": 0.064, "Ge 4p": 0.22}}, "ground_state": {"method": "r²SCAN", "program": "our DFT code", "energy_above_hull_meV_per_atom": 43, "magnetic_order": "none"}, "notes_on_the_results": {"notes": ["Within 1.5 eV of the Fermi level the density of states, per eV and atom and averaged over about 0.1 eV, is highest (0.66) at +0.65 eV. It stays above half of that from +0.08 to +1.13 eV. Within 1.5 eV of the Fermi level it is lowest (0.18) at −0.60 eV."]}, "run_times": {"this_property": ["Our DFT code, r²SCAN single point with density of states, 2 runs (16 atoms, 135 k-points, 768-point k-mesh for the density of states): 56 s each on 16 vCPUs (AMD EPYC).", "Of these, the runs added for the analysis of the shells (methods run: r²SCAN) used 15 vCPU-minutes.", "Of these, the runs added for the analysis of the Fermi level (methods run: r²SCAN) used 15 vCPU-minutes.", "A calculation may also rest on runs that weren't added for it."]}}